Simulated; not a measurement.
{"formula": "ZnTe", "space_group": "F-43m", "property": "thermal expansion", "method": {"name": "the quasi-harmonic approximation to first order (Grüneisen's relation), by finite displacements in r²SCAN+rVV10", "program": "The DFT code for the forces and stresses, with our own scripts for the phonons and their sums", "known_error": "In our test of r²SCAN on 31 insulators without moments, mostly simple and all bonded in three dimensions, the mean coefficient near 300 K was typically 9% from the measured one, and nine in ten were within 20%."}, "notes": ["The phonons are frozen waves at 6 special wavevectors, in supercells of up to 12 atoms, with the crystal pulled and pushed by up to 0.8%.", "The modes and the stiffness are kept as at 0 K, so above 300 K a real crystal's coefficient usually rises further than these do.", "The full quasi-harmonic approximation, which lets the crystal soften as it swells, tends to overshoot in insulators. Here it takes each frequency as a straight line in the strain, which raised its value by 1 to 8% in our test on seven cubic crystals.", "Left out are defects, melting and other changes of phase, and any anharmonicity beyond the modes' shift with strain.", "A mean coefficient is over the directions, and at one temperature unless a range is named. The bulk moduli are Reuss's bound. Those at 0 and 300 K are the static lattice's at those temperatures' volumes, so they have only the softening that comes from swelling. The modes are grouped by frequency, and their Grüneisen parameters are weighted by heat capacity. Those, the thermal pressures and any compliances are at the volume of 0 K with zero-point motion, and the mean coefficient is the thermal pressure over three times the modulus there.", "The values leave out spin–orbit coupling.", "The remaining notes are on the crystal's structure and ground state.", "The gap in r²SCAN+rVV10 is typically 20 to 30% too narrow, by our tests.", "With spin–orbit coupling a gap in r²SCAN+rVV10 is usually too narrow, so it needn't be nearer the real one than the gap without."], "structure": {"cell": {"a": 6.082}, "sites": [["Zn", "4a", 0, 0, 0], ["Te", "4c", 0.25, 0.25, 0.25]], "relaxed_in": "r²SCAN+rVV10", "starting_structure": "a measured one from the Crystallography Open Database"}, "values": {"mean_linear_expansion_at_300_K_1e-6_per_K": 8.2, "mean_linear_expansion_by_temperature_1e-6_per_K": {"100 K": 5.0, "200 K": 7.6, "300 K": 8.2, "400 K": 8.4, "500 K": 8.5, "700 K": 8.6, "1000 K": 8.7, "1300 K": 8.7}, "mean_linear_expansion_from_300_to_1000_K_1e-6_per_K": 8.6, "fully_quasi_harmonic_expansion_at_300_K_1e-6_per_K": 8.6, "mean_gruneisen_parameter_at_300_K": 0.9, "mean_frequency_by_third_of_the_modes_cm-1": {"lowest": 56, "middle": 146, "highest": 183}, "gruneisen_parameter_by_third_of_the_modes": {"lowest": -0.4, "middle": 1.4, "highest": 1.8}, "part_of_mean_expansion_by_third_of_the_modes_1e-6_per_K": {"lowest": -1.4, "middle": 4.3, "highest": 5.3}, "thermal_pressure_at_300_K_MPa_per_K": 1.3, "zero_point_swelling_percent_of_volume": 0.35, "volume_at_300_K_Å3_per_atom": 28.36, "density_at_300_K_g_per_cm3": 5.65, "static_bulk_modulus_GPa": 52, "bulk_modulus_at_0_K_GPa": 52, "bulk_modulus_at_300_K_GPa": 51, "heat_capacity_at_constant_pressure_at_300_K_J_per_K_mol_atoms": 24.2, "specific_heat_at_300_K_J_per_g_K": 0.251}, "measured": ["The measured bulk modulus is 51 GPa (quoted by Toher et al., arXiv:1611.05714, 2016).", "The measured heat capacity is 24.76 J/(K·mol of atoms), at 298.15 K, by adiabatic calorimetry (Gavrichev et al., The Journal of Chemical Thermodynamics, 2002).", "The measured linear thermal expansion is 8.33 × 10⁻⁶/K, at 300 K (quoted by Adachi, Properties of Semiconductor Alloys, 2009).", "Measured: Grüneisen parameter 0.07 (zincblende, low-temperature limit, from thermal expansion).", "Measured: bulk modulus 51 GPa (cubic ZnS type, mean cation polyhedral modulus, equals crystal's by symmetry).", "Measured: bulk modulus 51 GPa.", "Measured: bulk modulus 50.9 GPa.", "Measured: density 5.636 g/cm³ (cubic, single crystal, 298 K).", "Measured: density 5.65 g/cm³ (zincblende, 300 K).", "Measured: density 5.51 g/cm³ (300 K).", "Measured: heat capacity 49.7 J/(mol K) (zincblende, 298 K).", "Measured: heat capacity 51 J/(mol K) (sphalerite, 298 K).", "Measured: heat capacity 51 J/(mol K), or 25.5 J/(K·mol of atoms) (sphalerite, 298 K).", "Measured: linear thermal expansion coefficient 8.2 10⁻⁶/K (300 K).", "Measured: linear thermal expansion coefficient 8.5 10⁻⁶/K (zincblende, 300 K).", "Measured: volume 28.22 Å³/atom (diffraction)."], "ground_state": {"method": "r²SCAN+rVV10", "program": "dft", "energy_above_hull_meV_per_atom": 0, "magnetic_order": "none"}, "notes_on_the_results": {"notes": ["As a check, a set that samples the zone more coarsely (5 special wavevectors, in supercells of up to 8 atoms) gives a mean coefficient of 8.3 × 10⁻⁶/K and a mean Grüneisen parameter of 0.91. Both sets were chosen by the learned potentials PET-OMAD and PET-MAD, which give 8.7 and 8.6 × 10⁻⁶/K for the mean coefficient, on structures that the potentials relaxed and DFT didn't.", "In the coarser set of wavevectors, the Grüneisen parameters of the groups of modes differ by up to 0.04, and their mean frequencies by up to 4%.", "Modes with a negative Grüneisen parameter cancel 16% of what the rest adds to the mean coefficient. In the coarser set that share is 15%.", "In DFT the crystal passes our test of stability at the wavevectors that give these numbers, near the volume that zero-point motion gives it. It is stable throughout the zone in the learned potentials PET-OMAD, PET-MAD and PET-OMat, on structures that the potentials relaxed and DFT didn't.", "A separate calculation of its harmonic spectrum, by frozen waves, found no imaginary mode at its own wavevectors."]}, "run_times": {"this_property": ["The learned potential PET-OMAD, relaxation, and quasi-harmonic phonons in supercells (2-atom unit cell): 21 s on 4 vCPUs (AMD EPYC).", "The learned potential PET-MAD, relaxation, and quasi-harmonic phonons in supercells (2-atom unit cell): 32 s on 4 vCPUs (AMD EPYC).", "The learned potential PET-OMat, relaxation, and quasi-harmonic phonons in supercells (2-atom unit cell): 21 s on 4 vCPUs (AMD EPYC).", "r²SCAN+rVV10 single point, 28 runs: from 4 s (2 atoms, 7×7×7 k-mesh) to 5.2 min (8 atoms, 112 k-points) on 4 vCPUs (Intel Xeon), summing to 88 min.", "r²SCAN+rVV10 single point, 36 runs: from 45 s (12 atoms, 84 k-points) to 4.0 min (12 atoms, 100 k-points) on 16 vCPUs, summing to 55 min.", "Together these used 20 vCPU-hours."]}}